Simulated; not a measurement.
{"formula": "Ho2SiAt2", "space_group": "R-3m", "property": "refractive index and optical absorption", "method": {"name": "r²SCAN+rVV10 by independent particles, moved to HSE06's gap, without excitons, local fields, phonons or spin–orbit coupling", "program": "our DFT code", "known_error": "We have no test with 4f electrons held in the core, and in our tests on 54 other crystals with direct gaps over 1.2 eV, it missed the refractive index measured below the gap by 3% on average."}, "notes": ["Coordinates of k are in the reciprocal axes of the conventional cell.", "The remaining notes are on the crystal's structure and ground state.", "Nearly all the compounds of At from which the hull is built are copies of like elements' compounds, so a missing competing phase is likelier than usual.", "Ho is calculated as trivalent, with its 4f electrons held in the core, so their moment and levels are left out. Its PAW file is pslibrary's, regenerated with an added f projector that was set by agreement with VASP.", "Spin–orbit coupling, left out unless a result names it, is strong in At. In our r²SCAN tests it raised four astatides' formation energies by 0.2 eV per At atom, lowered KAtF₄'s by as much, and narrowed the astatides' gaps by up to 0.9 eV."], "caution": "Some of these results are doubtful; see the notes after them.", "values": {"refractive_index_at_long_wavelengths": 3.51, "electronic_permittivity": 12.5, "refractive_index_at_589_nm": 2.43, "refractive_index_at_589_nm_by_polarisation": {"across c": 1.94, "along c": 3.41}, "birefringence_at_long_wavelengths": 0.892, "birefringence_at_589_nm": 1.472, "abbe_number": null, "onset_of_direct_absorption_at_1_per_μm_eV": 0.87, "onset_above_band_gap_eV": 0.5, "onset_of_direct_absorption_at_10_per_μm_eV": 0.93, "direct_absorption_at_589_nm_per_μm": 32, "efficiency_of_an_ideal_solar_cell_0.5_μm_thick_by_direct_absorption_percent": 6.2}, "structure": {"cell": {"a": 4.211, "c": 32.233}, "sites": [["Ho", "6c", 0, 0, 0.3804], ["Si", "3a", 0, 0, 0], ["At", "6c", 0, 0, 0.2211]], "relaxed_in": "r²SCAN+rVV10", "starting_structure": "a guess, made by putting other elements into another crystal's structure, with its cell estimated from like compounds, by learned potentials and a fit to DFT's volumes"}, "ground_state": {"method": "r²SCAN+rVV10", "program": "our DFT code", "energy_above_hull_meV_per_atom": 0, "magnetic_order_without_4f_moments": "none"}, "notes_on_the_results": {"notes": ["Every transition is moved up by 0.25 eV, which makes the least direct gap 0.87 eV, as in HSE06. The band gap in HSE06 is 0.37 eV, and without phonons nothing is absorbed between the two.", "The transition across r²SCAN+rVV10's least direct gap, at the zone-boundary point k = (0.5, 0, 0.5), is allowed: its Kane energy 2|p|²/m is 1.55 eV, as a mean over polarisations (2.3 across c and 0.00 along c).", "Some polarisation reaches 1 per μm at 0.87 eV, and at 1.39 eV all of them do, a spread of 0.51 eV. By axis, it is first reached at 0.87 eV across c and 1.39 eV along c.", "Up to 8 eV, the mean ε₂, smoothed by 0.1 eV, has peaks of 13 at 1.1 eV, 7.9 at 4.7 eV and 11 at 5.7 eV.", "Light of 589 nm lies above the direct gap, so the index there is the real part of a complex one, which we haven't tested and which can change fast with the wavelength. The mean index doesn't rise from 656 nm to 486, where it is 3.04 and 2.27, so it has no Abbe number.", "The mean indices, the absorption, its onsets and the efficiency are from n and k averaged over the three principal polarisations, whose permittivities are the eigenvalues of the complex tensor. The electronic permittivity is the mean of those eigenvalues in the static limit, and so needn't be the mean index squared. At 589 nm the three polarisations have indices of 1.94, 1.94 and 3.41, and coefficients 4πk/λ of 42, 42 and 11 per μm. Where the polarisations differ much, a real film or powder can be far from their mean, depending on its grains' size and orientation. Strong transitions at lower photon energies push at least one polarisation's ε₁ near or below zero there. Local fields and those transitions' lifetimes would move and weaken that resonance, so the values at this wavelength are only rough.", "Sunlight (AM1.5G) offers 67.2 mA/cm² above the band gap of 0.37 eV, of which a film 500 nm thick on a mirror, with no reflection at its front, absorbs 52.1 by direct transitions. With only the radiative loss of a perfect absorber with that gap, a film's efficiency would be 6.2%.", "Local fields would lower the index and the absorption most for light polarised perpendicular to its layers. In our tests on four layered semiconductors, that index less the one within the layers was 0.2 to 0.6 too high, so a large birefringence may be half the real one, and a small one many times too small or of the wrong sign. With At, spin–orbit coupling could lower the edge by anything from almost nothing to about 1.2 eV, and no value from this spectrum is corrected for that. If p, d or f levels of At form a band edge, spin–orbit coupling mixes them, which can shrink the spread between polarisations. The 4f electrons of Ho are held in the core, so every transition from or to them is missing, and the real crystal can absorb light below these onsets.", "Spin–orbit coupling, which is left out, may take much of so narrow a gap or invert it, which would make this spectrum's edge false.", "The onsets share the error of HSE06's gap. We have no test on a narrow gap among heavy atoms with 4f electrons in the core, and in our tests on 56 compounds of Tl, Pb or Bi, HSE06 without spin–orbit coupling missed the measured gap by 0.5 eV on average, and was usually too wide.", "The remaining notes are on the crystal's structure and ground state.", "A further run in VASP shows that spin–orbit coupling may open, close or invert a gap in the ground state.", "In r²SCAN+rVV10, a gap as narrow as this crystal's is often half the real one, or less."]}, "run_times": {"this_property": ["Our DFT code, HSE06 single point with band energies, 2 runs (5 atoms, 100 k-points): 45 s (bands at 2 k-points) and 1.8 min (bands at 6 k-points) on 16 vCPUs (Intel Xeon).", "Our DFT code, r²SCAN+rVV10 single point with independent-particle optics, 2 runs (5 atoms, 242 k-points): 42 s (1 k-point for the optics, 19 empty bands) and 6.6 min (40 empty bands, k·p interpolation between the k-points) on 4 vCPUs (Intel Xeon).", "Together these used 70 vCPU-minutes."]}}